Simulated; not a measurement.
{"material": "amorphous SiO₂/largely crystalline HfO₂ with an oxide layer of 50% La and 50% Sc", "family": "dipole layers between amorphous silica and largely crystalline hafnia", "design": {"dopant": "La", "codopant": "Sc", "share": 50}, "added_cations_1e14_per_cm2": {"La": 3.63, "Sc": 3.63}, "method": "Learned potentials made this structure. NEP89 quenched the two films, and PET-MAD relaxed them, and then, with every mass set to 25 u, melted the middle of the stack at 5000 K, held it at 3200 K for 4.5 ps, cooled it to 1400 K in 9 ps and then to 100 K, and relaxed it. r²SCAN at 500 eV (PAW, Γ point, dipole correction) then relaxed it for up to 12 steps, towards 0.12 eV/Å. Atoms tagged 0 stayed where the potentials put them, and those tagged 2 moved as one body. The undoped stacks' and crystalline oxides' values were calculated beforehand in the DFT code, with the same PAW files. A threshold shift is the vacuum step of a blank, which is the same stack with a layer of HfO₂, less this stack's.", "check_against_measurements": "This method missed its check: for six elements, differences between mean shifts were 0.32 V off, where 0.25 was allowed and predicting no change gives 0.44. That supports a large change's direction, and not its size. The other quantities are unchecked. Measured with Sc alone, in other stacks: −0.05 V for a whole film of its oxide, with fixed charge taken out (Adachi et al., ECS Transactions 11(4), 157, 2007).", "limits": "There is no silicon channel, gate metal or fixed charge, and the layer was put at the interface by hand. The potentials have no explicit long-range electrostatics. PET-MAD's energies favour large dipoles more than r²SCAN's do, so it probably exaggerates differences between layers. The slab's free faces can set its gap. The melt's height is fixed by an assumed volume for each oxide, which the added thickness mostly repeats.", "note": "This is one small glass. Its step scatters from glass to glass by 0.6 to 1.2 V, depending on the layer, so only the mean of many is a prediction. A state's shares are as the DFT code divides it among the atoms, and another division would give other shares.", "zero_of_the_shifts": "The blank only adds HfO₂ to HfO₂, which should shift nothing, yet its vacuum step lies 0.26 ± 0.05 V from that of the stack with no layer, for an unknown cause. So the zero of these shifts is unsure by about that much, and those from the blank were mostly more negative than the measured ones.", "threshold_shift_of_all_cells_V": {"mean": -0.437, "standard_error": 0.065, "cells": 128, "mean_from_the_stack_with_no_layer": -0.172}, "r2SCAN": {"vacuum_step_hafnia_less_silica_eV": -0.908, "slab_gap_eV": 4.289, "highest_filled_state_shares": {"Si": 0.01, "O": 0.94, "Hf": 0.04, "La": 0.01, "Sc": 0.0}, "lowest_empty_state_shares": {"Si": 0.0, "O": 0.41, "Hf": 0.53, "La": 0.04, "Sc": 0.02}, "threshold_shift_V": -0.636, "largest_force_left_eV_per_angstrom": 0.187, "dopants": {"La": {"effective_coordination_number": 5.46, "oxygen_bond_angstrom": 2.438, "share_of_its_oxygens_on_Si": 0.52, "share_of_its_oxygens_on_Hf": 0.52}, "Sc": {"effective_coordination_number": 4.46, "oxygen_bond_angstrom": 2.038, "share_of_its_oxygens_on_Si": 0.61, "share_of_its_oxygens_on_Hf": 0.39}}, "Si_O_Si_bridges": 40, "oxygens_on_one_Si": 16, "O_O_bonds": 0}, "structure_from_the_learned_potentials": {"cell_angstrom": [10.5, 10.5, 29.0], "elements": "Si O Si Si Si O O O O Si O O Si O O O O O Si O O Si O O Si Si O Si O Si O O O O Si O O Si O Si O O O Si Si O Si Si Si O Si O O O Si O O O O O O O O Si O O O O O Si O O Hf O Hf O O O O O O Hf O O O Hf Hf O Hf O O Hf Hf Hf O O Hf O Hf O O Hf Hf Hf O Hf O O O Hf O O Hf Hf Hf O O O O O O Hf O O Hf O O O O O O O O O O Hf O O Hf Hf O O O O O La O O La O Sc O O O O O O La Sc O O Sc La Sc", "tags": "00001001110001000001110011011001110110111000011011000011100110111100100022121212221221212222211121112112212222112212212112211122222111111211111111111111111111111111", "positions_angstrom": [[8.664, 9.329, 6.19], [10.185, 8.838, 6.129], [7.684, 6.596, 6.043], [7.259, 2.282, 8.469], [7.98, 7.268, 11.416], [2.057, 10.131, 6.111], [5.978, 1.662, 7.675], [3.949, 6.468, 12.482], [3.778, 8.271, 16.056], [2.792, 2.359, 9.041], [9.453, 3.037, 5.196], [3.985, 9.291, 7.586], [4.941, 5.082, 6.216], [10.048, 9.785, 10.374], [10.035, 4.465, 7.445], [1.264, 8.725, 8.175], [8.048, 9.364, 7.71], [1.68, 3.224, 8.242], [7.469, 8.053, 8.51], [4.872, 9.747, 12.397], [4.047, 7.394, 9.973], [2.227, 2.09, 14.151], [6.226, 5.941, 5.7], [8.746, 0.332, 5.58], [5.226, 4.37, 9.118], [4.861, 6.6, 11.21], [8.416, 2.32, 7.354], [9.015, 9.841, 11.661], [4.138, 3.212, 9.172], [5.539, 1.998, 6.13], [4.389, 0.881, 5.859], [8.924, 5.926, 11.27], [0.498, 7.396, 10.294], [7.838, 1.741, 9.842], [3.386, 0.126, 6.901], [2.352, 2.037, 10.562], [0.486, 4.824, 9.921], [2.026, 5.938, 6.064], [8.822, 8.334, 12.317], [5.824, 10.354, 11.244], [6.732, 3.772, 9.02], [6.88, 1.986, 5.207], [7.811, 8.13, 5.442], [4.512, 8.522, 8.888], [0.859, 4.606, 8.359], [9.55, 0.36, 12.808], [9.856, 1.895, 13.321], [1.22, 8.806, 6.553], [0.047, 6.045, 11.002], [5.211, 5.11, 10.552], [9.922, 4.499, 5.816], [8.8, 5.603, 5.421], [1.813, 5.718, 7.665], [5.887, 7.891, 8.369], [0.395, 4.971, 17.079], [8.498, 2.641, 13.805], [6.401, 7.054, 11.65], [4.932, 5.23, 7.82], [3.539, 5.602, 5.598], [2.149, 9.521, 10.533], [0.585, 1.966, 14.415], [0.9, 5.006, 5.3], [5.09, 9.798, 9.858], [0.865, 8.917, 9.807], [8.058, 7.981, 9.962], [1.359, 5.002, 15.83], [4.967, 3.49, 5.906], [1.839, 7.519, 5.811], [0.92, 5.535, 12.236], [8.409, 1.913, 5.783], [7.998, 6.759, 7.658], [3.024, 1.074, 8.144], [6.156, 5.2, 22.278], [7.268, 3.45, 21.987], [4.327, 10.342, 19.574], [9.989, 10.448, 21.79], [4.131, 5.395, 15.794], [7.598, 1.701, 23.801], [3.28, 2.172, 15.398], [4.79, 1.698, 23.753], [9.988, 3.443, 21.786], [3.492, 10.447, 23.376], [5.865, 8.746, 20.163], [2.02, 10.447, 21.984], [7.269, 10.452, 21.988], [8.668, 7.04, 15.988], [0.904, 1.697, 22.267], [3.358, 5.272, 19.61], [0.906, 8.698, 22.269], [2.348, 8.698, 23.799], [2.347, 1.7, 23.793], [8.744, 3.448, 23.374], [0.906, 5.196, 22.268], [9.906, 3.639, 19.724], [6.788, 5.371, 16.483], [0.584, 0.091, 18.039], [6.157, 8.702, 22.276], [0.563, 3.563, 18.003], [9.878, 6.886, 19.662], [5.697, 6.967, 18.254], [4.74, 10.45, 21.793], [4.406, 6.898, 19.792], [4.786, 3.522, 16.102], [8.743, 10.45, 23.376], [7.6, 5.199, 23.804], [1.911, 1.737, 18.36], [10.042, 1.698, 23.746], [4.79, 5.199, 23.752], [2.018, 6.948, 21.986], [6.154, 1.701, 22.277], [5.691, 10.223, 18.069], [9.321, 5.018, 16.589], [3.492, 6.947, 23.378], [3.49, 3.448, 23.376], [9.919, 10.276, 19.631], [9.987, 6.946, 21.786], [4.79, 8.697, 23.749], [3.349, 8.558, 19.394], [2.347, 5.197, 23.798], [3.31, 3.098, 17.848], [5.786, 1.665, 19.984], [8.746, 6.948, 23.377], [7.6, 8.704, 23.803], [0.367, 1.746, 20.033], [4.304, 3.524, 19.606], [8.211, 0.182, 18.511], [4.739, 6.948, 21.793], [10.042, 5.196, 23.743], [4.739, 3.448, 21.794], [2.019, 3.449, 21.981], [10.042, 8.693, 23.745], [3.164, 0.222, 17.728], [8.335, 6.974, 18.127], [0.637, 8.628, 20.007], [5.984, 1.745, 16.438], [7.137, 8.726, 18.504], [0.59, 5.189, 20.26], [7.268, 6.951, 21.993], [6.826, 1.664, 18.25], [7.174, 5.127, 18.501], [5.904, 5.178, 20.153], [8.657, 8.639, 19.875], [7.439, 10.243, 11.398], [8.191, 3.14, 18.634], [7.006, 8.311, 16.337], [2.511, 5.86, 14.138], [2.61, 0.736, 13.362], [8.637, 5.257, 19.919], [4.6, 10.447, 15.815], [5.43, 1.455, 11.326], [1.376, 3.566, 11.597], [3.15, 1.627, 19.942], [2.425, 3.466, 13.28], [10.325, 8.054, 15.986], [0.571, 6.342, 18.024], [8.22, 6.081, 14.306], [5.948, 3.685, 14.476], [7.149, 2.874, 11.633], [5.343, 6.926, 16.27], [5.706, 3.651, 18.098], [10.225, 2.713, 11.958], [7.785, 4.316, 14.966], [1.66, 8.529, 17.398], [3.244, 0.257, 11.59]]}, "structure_after_r2SCAN": {"cell_angstrom": [10.5, 10.5, 29.0], "elements": "Si O Si Si Si O O O O Si O O Si O O O O O Si O O Si O O Si Si O Si O Si O O O O Si O O Si O Si O O O Si Si O Si Si Si O Si O O O Si O O O O O O O O Si O O O O O Si O O Hf O Hf O O O O O O Hf O O O Hf Hf O Hf O O Hf Hf Hf O O Hf O Hf O O Hf Hf Hf O Hf O O O Hf O O Hf Hf Hf O O O O O O Hf O O Hf O O O O O O O O O O Hf O O Hf Hf O O O O O La O O La O Sc O O O O O O La Sc O O Sc La Sc", "tags": "00001001110001000001110011011001110110111000011011000011100110111100100022121212221221212222211121112112212222112212212112211122222111111211111111111111111111111111", "positions_angstrom": [[8.664, 9.329, 6.19], [10.185, 8.838, 6.129], [7.684, 6.596, 6.043], [7.259, 2.282, 8.469], [7.834, 7.194, 11.429], [2.057, 10.131, 6.111], [5.978, 1.662, 7.675], [3.741, 6.427, 12.354], [3.504, 7.943, 15.424], [2.804, 2.366, 9.021], [9.453, 3.037, 5.196], [3.985, 9.291, 7.586], [4.941, 5.082, 6.216], [9.952, 9.715, 10.342], [10.035, 4.465, 7.445], [1.264, 8.725, 8.175], [8.048, 9.364, 7.71], [1.68, 3.224, 8.242], [7.469, 8.053, 8.51], [4.849, 9.674, 12.61], [3.964, 7.33, 9.861], [2.119, 1.997, 13.982], [6.226, 5.941, 5.7], [8.746, 0.332, 5.58], [5.238, 4.36, 9.098], [4.725, 6.565, 11.146], [8.416, 2.32, 7.354], [8.935, 9.733, 11.644], [4.164, 3.188, 9.16], [5.539, 1.998, 6.13], [4.389, 0.881, 5.859], [8.757, 5.862, 11.122], [0.401, 7.348, 10.247], [7.717, 1.642, 9.83], [3.386, 0.126, 6.901], [2.352, 2.001, 10.518], [0.411, 4.809, 9.886], [2.026, 5.938, 6.064], [8.731, 8.234, 12.316], [5.739, 10.238, 11.381], [6.744, 3.778, 8.994], [6.88, 1.986, 5.207], [7.811, 8.13, 5.442], [4.512, 8.522, 8.888], [0.859, 4.606, 8.359], [9.548, 0.176, 12.805], [9.84, 1.733, 13.198], [1.22, 8.806, 6.553], [-0.12, 6.009, 10.935], [5.186, 5.092, 10.528], [9.922, 4.499, 5.816], [8.8, 5.603, 5.421], [1.813, 5.718, 7.665], [5.887, 7.891, 8.369], [0.133, 4.713, 16.577], [8.473, 2.496, 13.596], [6.231, 7.1, 11.618], [4.932, 5.23, 7.82], [3.539, 5.602, 5.598], [2.06, 9.468, 10.534], [0.516, 1.827, 14.351], [0.9, 5.006, 5.3], [4.983, 9.69, 10.001], [0.786, 8.872, 9.788], [7.958, 7.988, 9.997], [1.293, 4.707, 15.513], [4.967, 3.49, 5.906], [1.839, 7.519, 5.811], [0.665, 5.473, 12.212], [8.409, 1.913, 5.783], [7.998, 6.759, 7.658], [3.024, 1.074, 8.144], [5.611, 4.855, 21.72], [6.723, 3.106, 21.429], [3.888, 10.057, 19.001], [9.444, 10.103, 21.232], [3.982, 5.17, 15.101], [7.054, 1.356, 23.243], [3.26, 2.024, 15.127], [4.245, 1.353, 23.195], [9.443, 3.098, 21.228], [2.947, 10.103, 22.818], [5.403, 8.41, 19.58], [1.475, 10.102, 21.426], [6.725, 10.108, 21.43], [8.556, 6.925, 15.434], [0.36, 1.352, 21.709], [2.894, 5.01, 19.105], [0.361, 8.353, 21.711], [1.803, 8.354, 23.241], [1.802, 1.355, 23.235], [8.199, 3.103, 22.816], [0.361, 4.852, 21.71], [9.39, 3.309, 19.164], [6.426, 4.808, 15.946], [0.074, -0.278, 17.494], [5.612, 8.357, 21.718], [-0.0, 3.295, 17.448], [9.427, 6.559, 19.096], [5.316, 6.626, 17.621], [4.195, 10.106, 21.236], [3.996, 6.581, 19.204], [4.814, 3.385, 15.397], [8.198, 10.105, 22.818], [7.056, 4.854, 23.246], [1.425, 1.392, 17.891], [9.497, 1.354, 23.188], [4.246, 4.854, 23.194], [1.473, 6.603, 21.428], [5.609, 1.356, 21.719], [5.261, 9.934, 17.462], [9.163, 4.893, 15.825], [2.948, 6.602, 22.82], [2.945, 3.103, 22.819], [9.422, 9.942, 19.094], [9.442, 6.602, 21.228], [4.245, 8.352, 23.191], [2.925, 8.236, 18.813], [1.802, 4.853, 23.24], [2.616, 2.875, 17.512], [5.285, 1.315, 19.418], [8.201, 6.603, 22.819], [7.055, 8.359, 23.245], [-0.154, 1.409, 19.483], [3.757, 3.203, 19.06], [7.746, -0.122, 17.997], [4.194, 6.603, 21.235], [9.497, 4.851, 23.185], [4.194, 3.103, 21.236], [1.474, 3.105, 21.423], [9.497, 8.348, 23.187], [2.705, -0.069, 17.206], [7.975, 6.639, 17.486], [0.153, 8.302, 19.468], [5.827, 1.478, 15.773], [6.697, 8.419, 17.925], [0.077, 4.842, 19.693], [6.723, 6.606, 21.435], [6.37, 1.346, 17.674], [6.669, 4.804, 17.993], [5.412, 4.87, 19.599], [8.173, 8.288, 19.298], [7.353, 10.202, 11.485], [7.699, 2.853, 18.054], [6.768, 8.082, 15.779], [2.137, 6.137, 14.019], [2.499, 0.582, 13.251], [8.138, 4.952, 19.352], [4.329, 10.218, 15.064], [5.209, 1.293, 11.357], [1.307, 3.552, 11.5], [2.649, 1.234, 19.465], [2.346, 3.332, 13.099], [10.325, 7.687, 15.231], [0.174, 6.101, 17.503], [7.841, 6.027, 13.822], [5.94, 3.446, 13.736], [6.897, 2.798, 11.632], [5.127, 6.707, 15.582], [5.185, 3.287, 17.549], [10.303, 2.482, 11.843], [7.731, 4.187, 14.522], [1.348, 8.343, 16.979], [3.171, 0.266, 11.457]]}, "run_times": ["melt and quench of 2 cells with the learned potential PET-MAD, 64 runs (164 atoms): 2,180 to 5,998 s each on 4 vCPUs (AMD EPYC, Intel Xeon).", "r²SCAN relaxation, 128 runs (164 atoms): 141 to 934 s each on 16 vCPUs (AMD EPYC, Intel Xeon).", "HSE06 single point, 4 runs (164 atoms): 595 to 769 s each on 16 vCPUs (AMD EPYC, Intel Xeon)."]}